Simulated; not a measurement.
{"formula": "Ag2ZnSeBr2", "space_group": "Cmc2_1", "property": "relaxed structure and formation energy", "method": {"name": "r²SCAN+rVV10", "program": "dft"}, "notes": ["A learned potential took the relaxation's first steps, and DFT finished it. No distortion of lower symmetry was looked for, except any that an order of spins or orbitals brings, so the crystal may be unstable against one.", "The hull is built from a list of measured and predicted phases of these elements, in the same method. Most of those were relaxed by a learned potential and then loosely by DFT, which in a few left the potential's cell as it was.", "In our tests the cohesive energies of 22 transition metals missed by 0.4 eV per atom on average, and a compound carries its elements' errors in proportion.", "Our list of phases has no other structure of this formula, so none was compared.", "r²SCAN+rVV10 puts Cu's and Ag's filled d levels too high, so such a compound's gap is typically 1 to 2 eV too narrow, and can close."], "values": {"formation_energy_eV_per_atom": -0.503, "energy_above_hull_meV_per_atom": 65, "cohesive_energy_eV_per_atom": 2.78, "band_gap_eV": 1.51, "gap_is_direct": true, "least_direct_gap_eV": 1.51, "density_g_per_cm3": 5.43, "volume_Å3_per_atom": 26.5, "magnetic_order": "none", "dimensions_of_bonding": 3, "is_polar": true, "nearest_neighbours_Å": {"Zn–Se": 2.37, "Zn–Br": 2.49, "Ag–Se": 2.54}, "neighbours": {"Ag": "1 Se at 2.54 Å, 3 Br (1 at 2.69, 1 at 2.72 and 1 at 2.92 Å) and 1 Ag at 3.07 Å [AgSeBr₃, with angles of 97 to 128°]", "Zn": "2 Se at 2.37 and 2.38 Å and 2 Br at 2.49 Å [ZnSe₂Br₂ tetrahedron, angles 105 to 113°]", "Se": "2 Zn at 2.37 and 2.38 Å and 2 Ag at 2.54 Å", "Br": "1 Zn at 2.49 Å and 3 Ag (1 at 2.69, 1 at 2.72 and 1 at 2.92 Å)"}, "shortest_distances_of_other_pairs_Å": {"Ag–Zn": 3.87}, "lowest_mixture_of_other_formulas": [{"formula": "Ag2Se", "space_group": "P2_12_12_1", "share_of_atoms": 0.5, "formation_energy_eV_per_atom": -0.125, "structure_is_from": "the Materials Project"}, {"formula": "ZnBr2", "space_group": "I4_1/acd", "share_of_atoms": 0.5, "formation_energy_eV_per_atom": -1.011, "structure_is_from": "the Materials Project"}], "energy_above_that_mixture_meV_per_atom": 65}, "structure": {"cell": {"a": 12.058, "b": 7.569, "c": 6.967}, "sites": [["Ag", "8b", 0.1272, 0.1728, 0], ["Zn", "4a", 0, 0.3469, 0.5268], ["Se", "4a", 0, 0.3775, 0.1869], ["Br", "8b", 0.1636, 0.1651, 0.6187]], "relaxed_in": "r²SCAN+rVV10", "before_relaxation": {"source": "a calculated one from the Alexandria database", "space_group": "Cmc2_1", "cell": {"a": 13.078, "b": 7.485, "c": 6.993}, "sites": [["Ag", "8b", 0.1551, 0.1793, 0], ["Zn", "4a", 0, 0.3673, 0.4857], ["Se", "4a", 0, 0.3465, 0.1405], ["Br", "8b", 0.1549, 0.183, 0.5994]]}}, "notes_on_the_results": {"notes": ["Through its 1 Se and 3 Br, Ag shares corners with 7 Ag (Ag–Se/Br–Ag 74 to 117°) and 5 Zn. Through its 2 Se and 2 Br, Zn shares corners with 10 Ag and 2 Zn (Zn–Se–Zn 124°).", "The formation energy is relative to fcc Ag, hcp Zn, trigonal Se and solid Br₂.", "No moments survive from a start with parallel spins.", "The band gap is direct, at Γ."], "on_the_method": {"known_error": "On compounds with a large volume per atom in our tests, it missed measured formation enthalpies by 0.06 eV per atom and volumes by 1.7% on average. Its competing phases and elements may have used any of our builds. Put on one zero, their energies agreed within 0.13 meV per atom in nine of ten, but about one magnetic run in fifty ended in another state."}}, "run_times": {"relaxation_and_ground_state": ["The learned potential PET-MAD, first guess at the structure, which DFT may not use (12 atoms): 16 s on 4 vCPUs (AMD EPYC).", "r²SCAN+rVV10 single point, 2 runs (12 atoms): 32 s (120 k-points) and 36 s (36 k-points, spin-polarised) on 4 vCPUs (Intel Xeon).", "r²SCAN+rVV10 relaxation, 2 runs (12 atoms, 36 k-points): 6 s (2 steps) and 33 s (12 steps) on 16 vCPUs (Intel Xeon).", "r²SCAN+rVV10 single point with band energies (12 atoms, 36 k-points, bands at 55 k-points): 7 s on 16 vCPUs (AMD EPYC).", "r²SCAN+rVV10 single point with band energies (12 atoms, 36 k-points, bands at 15 k-points): 27 s on 4 vCPUs (Intel Xeon).", "Together these used 20 vCPU-minutes."]}}